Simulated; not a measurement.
{"formula": "MgNi3C", "space_group": "Pm-3m", "property": "sound speeds, the Debye temperature, and rough estimates of the thermal conductivity", "method": {"name": "Christoffel's equation for sound, starting from the crystal as relaxed in rVV10", "program": "VASP 6.6.1", "run_in": "rVV10", "by_quantity": ["Debye temperature, longitudinal speed of sound, transverse speed of sound: rVV10, from the elastic constants"], "in_general": "The elastic constants, from strained cells in the ground state's own method, give the speeds and the Debye temperature. Cahill's model gives the conductivity of a glass, and Slack's formula a rough one for the crystal, with no scattering calculated and the anharmonicity guessed from Poisson's ratio. In our test on 51 measured crystals, with r²SCAN's elastic constants, Slack's was typically off by a factor of 2.6, either way. The ground state's own program gives the stresses. Our own scripts fit the elastic constants to them, and apply the published formulas."}, "values": {"longitudinal_sound_speed_of_a_polycrystal_in_km/s": 6.16, "shear_sound_speed_of_a_polycrystal_in_km/s": 2.83, "Debye_mean_of_the_sound_speeds_in_km/s": 3.1, "highest_sound_speed_in_any_direction_in_km/s": 6.93, "lowest_sound_speed_in_any_direction_in_km/s": 2.23, "acoustic_impedance_of_a_polycrystal_in_MRayl": 38.4, "Debye_temperature_from_the_elastic_constants_in_K": 411, "least_lattice_thermal_conductivity_at_300_K_by_Cahill's_model_in_W/(m_K)": 1.1, "lattice_thermal_conductivity_at_300_K_by_Slack's_formula_in_W/(m_K)": null}, "structure": {"cell": {"a": 3.839}, "sites": [["Mg", "1a", 0, 0, 0], ["Ni", "3c", 0, 0.5, 0.5], ["C", "1b", 0.5, 0.5, 0.5]], "relaxed_in": "rVV10", "starting_structure": "a calculated one from the Materials Project"}, "notes_on_the_results": {"notes": ["Sound, from the elastic constants by VASP's rVV10: in a polycrystal 6.16 km/s lengthwise and 2.83 in shear, from a bulk modulus of 170 GPa, a shear modulus of 50.0 GPa and a density of 6.23 g/cm³. Its acoustic impedance is 38.4 MRayl.", "The three waves' speeds in km/s are 6.93, 2.23 and 2.23 along a. Over all directions they range from 2.23 to 6.93.", "Debye temperature: 411 K, from a mean speed of 3.10 km/s, which is over the single crystal's directions and weights the slowest waves most.", "Cahill's model gives 1.10 W/(m K) at 300 K for the conductivity that its lattice would have as a glass, which is roughly the least that it could have.", "In rVV10 it is a metal, whose electrons carry and scatter heat, so Slack's estimate is left out."]}, "run_times": {"this_calculation": ["The learned potential PET-OMat, finite-difference Hessian to precondition DFT's relaxation, 2 runs (5 atoms): 1 s each on 4 vCPUs (AMD EPYC).", "VASP, rVV10 relaxation in a fixed cell for the elastic constants, 2 runs (5 atoms, 18×18×18 k-mesh, 1 step): 4.8 min each on 16 vCPUs (AMD EPYC).", "Together these used 2.6 vCPU-hours."]}}